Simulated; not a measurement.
{"step": "CCHCHCCHCHCH2CO* → CCHCHCCHCHCHCO* + H*", "face": "Rh(211)", "about": "Part of a network of reactions for the thermal atomic layer deposition of Rh on itself. The slab was cut from the crystal at rev-vdW-DF2's lattice (a = 3.811 Å), and is 8.4 Å thick, with its lowest 50% of atoms held. It has (111) terraces three atoms wide, between (100) steps. In rev-vdW-DF2's tests of this slab with Cl, CO and an adatom, a finer k-mesh than the energies' moved an energy of adsorption by up to 0.02 eV (1.3%), a wider cell (where the site was the same) by 0.006 eV (0.4%), and more held layers by 0.03 eV (1.7%), where the percentages are of those energies' mean size. The clean slab has no moment in rev-vdW-DF2, but r²SCAN+rVV10 has a magnetic state that is 2 meV an atom lower, which isn't used.", "method": "Plane-wave PAW DFT in our DFT code. rev-vdW-DF2 made the structures and vibrations, from starts that learned potentials proposed, and r²SCAN+rVV10, optB88-vdW and RPBE are single points on those structures. optB88-vdW is close kin to rev-vdW-DF2, so their agreement shows little, and RPBE has no dispersion, so it binds large fragments too weakly. A star marks what is adsorbed. Each fragment is alone in its cell on a clean face, where a film that grows is crowded and rough. Energies are electronic, with no zero-point energy unless they say so. The slab is Rh72, with its lowest 36 atoms held, in a cell of 1.07 nm² by 25 Å, with a dipole correction. Its k-mesh is 2×2 shifted for structures and 3×3 for energies, which are extrapolated from a Gaussian smearing of 0.2 eV. Each energy had a search for lower electronic states. rev-vdW-DF2's also tested for a magnet, and the other methods have spin only where it found one. Wavenumbers are with the slab held still, so by the reduced mass the stretch of a bond to one of its atoms is too low, by up to about half where that atom is much the lighter. Reactants and products are each at their lowest found, and apart, from runs that aren't among those timed here. Atoms count as bonded within 1.22 times the sum of their covalent radii plus 0.1 Å, and hollows of different stacking aren't told apart.", "search": "The learned potential PET-MAD began 18 scans and 40 guesses with the bonds half made, and refined the lowest, which it also tried at 24 other places. Another learned potential climbed from 32 copies of the lowest tops. DFT tried 4 of the lowest paths, and a lower one may exist. Moves between sites and conformers are taken to be faster than the step. One calculator jumped between all these structures, which is the likely cause of any warning on its trajectory's energy.", "known_errors": ["Against 15 barriers of small molecules on Ru, Rh, Ir and NiAl, derived from measurements (three are those of functionals that match molecular beams, one of them RPBE), the mean absolute error was 0.41 eV (46% of the mean size) in rev-vdW-DF2, 0.50 (55%) in r²SCAN+rVV10, 0.35 (39%) in optB88-vdW and 0.16 (18%) in RPBE. On average rev-vdW-DF2 put the 7 from the gas 0.56 eV (77%) too low, the 5 splittings on the surface 0.29 eV (31%) too low and the 3 recombinations 0.28 eV (22%) too high. In rev-vdW-DF2, 29 differences between them of over 0.2 eV (0.87 on average) were 58% off, and 86% had the right sign. So rev-vdW-DF2 missed our pass mark (0.2 eV and 25%, with differences under 50% off and 85% right in sign). RPBE met it. Trends between faces are barely tested. No measured case had a halogen, a precursor or a large ligand, or was on Mo or a silicide.", "A random 162 steps were searched again on PET-MAD alone, about three times as hard and from another seed. In rev-vdW-DF2 its top was over 0.1 eV lower (about 14% of a typical barrier) in 24, and that much higher in 11. Only 10 of the lower ones were converged saddles that lead to the products, and those were at most 0.5 eV lower.", "As a test of the program alone, VASP made r²SCAN+rVV10 single points on the same structures for 1099 steps of smaller fragments without spin. Its barriers differed from our DFT code's by a mean 0.004 eV (0.6% of their mean size), and by at most 0.03."], "outcome": "The top is a saddle that was converged on DFT's forces, with a negative curvature along its mode. DFT relaxations from its two sides gave the structures before and after it. Those could stop at 0.05 eV/Å, so either may be a shelf and no true minimum.", "top_above_the_reactants_eV": {"rev-vdW-DF2": 0.77, "r²SCAN+rVV10": 0.73, "optB88-vdW": 0.85, "RPBE": 0.68, "range": "0.17 eV, 22% of their mean size (0.12 eV without RPBE)"}, "reaction_energy_eV": {"rev-vdW-DF2": -0.1, "r²SCAN+rVV10": -0.2, "optB88-vdW": 0.0, "RPBE": -0.03, "range": "0.20 eV, of values near zero (0.20 eV without RPBE)", "signs": "too near zero to tell"}, "rates": {"about": "By transition-state theory, at kT/h over the highest in free energy of the top and the two sides, with no tunnelling, diffusion or count of equivalent paths. Where two fragments meet, a constant is per site, and is to be multiplied by both coverages. The adsorbate's atoms vibrate harmonically on a rigid slab, with imaginary modes and those under 50 cm⁻¹ raised to that, which understates the entropy of what is loosely bound.", "°C": [200, 300, 400], "forward": {"rev-vdW-DF2_zero_point_change_to_the_top_eV": -0.12, "rev-vdW-DF2_prefactor_over_the_top_at_300_°C_per_s": "8.1e+12", "log10_rate_constant_per_s": {"rev-vdW-DF2": [6.0, 7.2, 8.1], "r²SCAN+rVV10": [6.3, 7.5, 8.4], "optB88-vdW": [5.0, 6.5, 7.5], "RPBE": [6.8, 8.0, 8.7], "range": [1.8, 1.5, 1.2], "range_without_RPBE": [1.3, 1.0, 0.9]}}, "backward": {"rev-vdW-DF2_zero_point_change_to_the_top_eV": 0.02, "rev-vdW-DF2_prefactor_over_the_top_at_300_°C_per_s": "8.1e+12", "log10_rate_constant_per_s": {"rev-vdW-DF2": [3.5, 5.1, 6.3], "r²SCAN+rVV10": [2.8, 4.6, 5.8], "optB88-vdW": [3.6, 5.2, 6.4], "RPBE": [5.1, 6.5, 7.5], "range": [2.3, 1.9, 1.7], "range_without_RPBE": [0.8, 0.6, 0.6]}}}, "in_rev-vdW-DF2": {"apart": {"CCHCHCCHCHCH2CO*": "C to 3 Rh; C to 1 Rh (×3); C to 2 Rh (×3); O to 1 Rh", "CCHCHCCHCHCHCO*": "C to 3 Rh (×2); C to 1 Rh (×5); C to 2 Rh; O to 1 Rh", "H*": "H to 2 Rh"}, "along_the_path": {"before": {"eV_against_the_top_on_the_structures_mesh": -0.51, "parting_C11–H12_Å": 1.11, "bonded": "C to 3 Rh; C to 1 Rh (×3); C to 2 Rh (×2); O to 1 Rh"}, "top": {"eV_against_the_top_on_the_structures_mesh": 0.0, "parting_C11–H12_Å": 1.49, "bonded": "C to 3 Rh (×2); C to 1 Rh (×5); C to 2 Rh; H to 1 Rh; O to 1 Rh"}, "after": {"eV_against_the_top_on_the_structures_mesh": -0.65, "parting_C11–H12_Å": 2.49, "bonded": "C to 3 Rh (×2); C to 1 Rh (×5); C to 2 Rh; H to 3 Rh; O to 1 Rh"}}, "at_the_top": {"bonds_to_the_slab_Å": {"C1–Rh(s)": [2.01, 2.01, 2.04], "C2–Rh(s)": [2.4], "C4–Rh(s)": [2.19], "C6–Rh(s)": [2.0, 2.1], "C7–Rh(s)": [2.31], "C9–Rh(s)": [2.18], "C11–Rh(s)": [2.25], "H12–Rh(s)": [1.67], "C14–Rh(s)": [2.03, 2.21, 2.43], "O15–Rh(s)": [2.12]}, "own_bonds_Å": {"C1–C2": 1.45, "C2–C4": 1.43, "C4–C6": 1.43, "C6–C7": 1.45, "C7–C9": 1.43, "C9–C11": 1.49, "C11–C14": 1.47, "C14–O15": 1.28}, "bader_charge_e": -0.9, "bader_charges_e": {"C1": -0.33, "C2": -0.05, "C4": -0.05, "C6": -0.19, "C7": -0.06, "C9": -0.06, "C11": -0.06, "C14": 0.6, "O15": -1.03}, "work_function_eV": {"clean": 5.15, "with_it": 4.53}, "d_band_centre_of_the_bonded_atoms_when_clean_eV": -1.77, "largest_move_of_a_slab_atom_Å": 0.23, "wavenumbers_cm-1": "845i 130 146 196 216 279 311 323 338 357 384 413 431 447 488 499 548 553 613 667 737 793 809 884 889 917 978 1017 1022 1087 1149 1171 1195 1239 1338 1341 1367 1379 1401 1688 2961 3000 3017 3018 3052", "structure_Å": "C1 0.00 0.00 0.15; C2 -0.88 0.04 1.30; H3 -0.98 1.05 1.72; C4 -1.62 -0.96 2.01; H5 -2.16 -0.62 2.90; C6 -1.78 -2.29 1.51; C7 -2.92 -3.16 1.73; H8 -3.83 -2.74 2.17; C9 -2.89 -4.57 1.50; H10 -3.79 -5.14 1.74; C11 -1.61 -5.33 1.53; H12 -1.78 -6.39 0.49; H13 -1.55 -6.13 2.29; C14 -0.37 -4.57 1.34; O15 0.74 -4.84 1.92; Rh(s) 0.87 -1.16 -1.24; Rh(s) -1.20 0.60 -1.39; Rh(s) 1.24 1.40 -0.59; Rh(s) -2.66 -1.01 0.09; Rh(s) -0.49 -2.95 0.13; Rh(s) -3.03 -3.73 -0.51; Rh(s) -0.89 -5.48 -0.59; Rh(s) 1.68 -4.56 0.04"}}, "run_times": ["a search for a fragment's poses with the learned potential PET-MAD (87 atoms): 808 s on 16 vCPUs (Intel Xeon).", "a search for a step's saddles with the learned potential PET-MAD (87 atoms): 629 s on 16 vCPUs (AMD EPYC).", "rev-vdW-DF2 search for a saddle and its ends in our DFT code, with the learned potential PET-MAD choosing the steps, 2 runs (87 atoms): 527 to 1,379 s each on 16 vCPUs (AMD EPYC).", "rev-vdW-DF2 relaxation of a slab in our DFT code (72 atoms): 34 s on 16 vCPUs (AMD EPYC).", "rev-vdW-DF2 single point on a slab in our DFT code, with a search for lower electronic states, 3 runs (72 to 87 atoms): 25 to 456 s each on 16 vCPUs (AMD EPYC).", "r²SCAN+rVV10 single point on a slab in our DFT code, with a search for lower electronic states, 2 runs (72 to 87 atoms): 122 to 231 s each on 16 vCPUs (AMD EPYC).", "optB88-vdW single point on a slab in our DFT code, with a search for lower electronic states, 2 runs (72 to 87 atoms): 38 to 67 s each on 16 vCPUs (AMD EPYC).", "RPBE single point on a slab in our DFT code, with a search for lower electronic states, 2 runs (72 to 87 atoms): 29 to 48 s each on 16 vCPUs (AMD EPYC).", "searches for saddles and their ends with a learned potential, and not DFT (87 atoms): 27 s on one shared H100.", "rev-vdW-DF2 force constants of an adsorbate by finite differences in our DFT code, 3 runs (87 atoms): 619 to 952 s each on 16 vCPUs (AMD EPYC, Intel Xeon)."]}